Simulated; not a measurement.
{"formula": "BaSm2Ti4O12", "space_group": "Pm", "property": "the electronic and static permittivities, Born charges and optical vibrations at Γ", "method": {"name": "the dielectric response, starting from the crystal as relaxed in BLYP", "program": "Our DFT code and perhaps", "run_in": "BLYP", "as_run": ["Our DFT code calculated the response to a field by perturbation theory in BLYP, for the relaxed crystal."], "by_quantity": ["birefringence: BLYP, of the electrons alone, at long wavelengths; in size", "refractive index: BLYP, of the electrons alone, at long wavelengths"], "in_general": "Perturbation theory gives the electronic permittivity and, except in most magnets, the Born charges. Where it can't take the ground state's functional, another stands in. Harmonic vibrations give the ions' part. Against measurements, r²SCAN's electronic permittivity was typically 5% off (HSE06's 2%), at worst 31% high or 66% low, and the top frequency 3%. Across 120 crystals, r²SCAN's static permittivity was typically 4% off below 20, and 21% above. Our DFT code gives the electrons' response and force constants. A repeat uses VASP. Our own scripts take slopes where runs give only forces or Berry phases, impose symmetry and sum rules, find the modes, and apply Gonze and Lee's formulas.", "caveats": ["The real crystal is orthorhombic, with some Ba and some vacancies on the Sm sites at random. This is an ordered model of it.", "Our PAW files hold the 4f electrons of Sm in the core, as those of a trivalent ion, so its 4f moments and levels are left out unless a method treats that shell by name."]}, "structure": {"cell": {"a": 12.431, "b": 7.712, "c": 23.425, "beta": 91.12}, "sites": [["Ba", "1a", -0.0085, 0, 0.0004], ["Ba", "1a", 0.0918, 0, 0.2716], ["Ba", "1a", 0.3135, 0, 0.6337], ["Ba", "1a", 0.6028, 0, 0.1488], ["Ba", "1a", 0.8165, 0, 0.7612], ["Ba", "1b", 0.1011, 0.5, 0.2617], ["Ba", "1b", 0.3235, 0.5, 0.6228], ["Ba", "1b", 0.5915, 0.5, 0.1328], ["Ba", "1b", 0.8168, 0.5, 0.75], ["Sm", "1a", 0.1244, 0, 0.8156], ["Sm", "1a", 0.2095, 0, 0.4548], ["Sm", "1a", 0.2744, 0, 0.0762], ["Sm", "1a", 0.3846, 0, 0.8943], ["Sm", "1a", 0.5274, 0, 0.4012], ["Sm", "1a", 0.6199, 0, 0.5708], ["Sm", "1a", 0.6759, 0, 0.9613], ["Sm", "1a", 0.7784, 0, 0.3168], ["Sm", "1a", 0.9075, 0, 0.5028], ["Sm", "1b", 0.0276, 0.5, 0.9981], ["Sm", "1b", 0.133, 0.5, 0.8209], ["Sm", "1b", 0.2107, 0.5, 0.4371], ["Sm", "1b", 0.2789, 0.5, 0.0809], ["Sm", "1b", 0.4326, 0.5, 0.8903], ["Sm", "1b", 0.6245, 0.5, 0.5797], ["Sm", "1b", 0.7273, 0.5, 0.9421], ["Sm", "1b", 0.7846, 0.5, 0.3265], ["Sm", "1b", 0.9015, 0.5, 0.4903], ["Ti", "2c", -0.0025, 0.2478, 0.3876], ["Ti", "2c", 0.061, 0.2514, 0.7018], ["Ti", "2c", 0.0668, 0.2516, 0.1218], ["Ti", "2c", 0.1145, 0.2575, 0.5507], ["Ti", "2c", 0.2118, 0.2541, 0.9462], ["Ti", "2c", 0.307, 0.2468, 0.3439], ["Ti", "2c", 0.3373, 0.2483, 0.7766], ["Ti", "2c", 0.3451, 0.2461, 0.1934], ["Ti", "2c", 0.4192, 0.2593, 0.501], ["Ti", "2c", 0.4909, 0.252, 0.0112], ["Ti", "2c", 0.5621, 0.2429, 0.6902], ["Ti", "2c", 0.5706, 0.2555, 0.2837], ["Ti", "2c", 0.618, 0.2503, 0.843], ["Ti", "2c", 0.7032, 0.2586, 0.4488], ["Ti", "2c", 0.7945, 0.2495, 0.0554], ["Ti", "2c", 0.8333, 0.2542, 0.6131], ["Ti", "2c", 0.8429, 0.257, 0.2086], ["Ti", "2c", 0.92, 0.2527, 0.883], ["O", "1a", 0.0297, 0, 0.4077], ["O", "1a", 0.0444, 0, 0.7266], ["O", "1a", 0.0876, 0, 0.101], ["O", "1a", 0.0828, 0, 0.5365], ["O", "1a", 0.229, 0, 0.9687], ["O", "1a", 0.2644, 0, 0.3476], ["O", "1a", 0.3112, 0, 0.7778], ["O", "1a", 0.3714, 0, 0.1739], ["O", "1a", 0.4253, 0, 0.4904], ["O", "1a", 0.49, 0, 0.9814], ["O", "1a", 0.5258, 0, 0.6687], ["O", "1a", 0.6002, 0, 0.2769], ["O", "1a", 0.6277, 0, 0.8587], ["O", "1a", 0.6829, 0, 0.4707], ["O", "1a", 0.8026, 0, 0.0646], ["O", "1a", 0.812, 0, 0.5899], ["O", "1a", 0.8445, 0, 0.2201], ["O", "1a", 0.9131, 0, 0.8777], ["O", "1b", 0.0378, 0.5, 0.7155], ["O", "1b", 0.0979, 0.5, 0.1186], ["O", "1b", 0.1374, 0.5, 0.5606], ["O", "1b", 0.1944, 0.5, 0.9233], ["O", "1b", 0.3029, 0.5, 0.3454], ["O", "1b", 0.3209, 0.5, 0.8041], ["O", "1b", 0.3588, 0.5, 0.1715], ["O", "1b", 0.3695, 0.5, 0.502], ["O", "1b", 0.5029, 0.5, 0.0142], ["O", "1b", 0.5562, 0.5, 0.6741], ["O", "1b", 0.591, 0.5, 0.3006], ["O", "1b", 0.5933, 0.5, 0.8345], ["O", "1b", 0.7328, 0.5, 0.4293], ["O", "1b", 0.7659, 0.5, 0.0432], ["O", "1b", 0.8029, 0.5, 0.6231], ["O", "1b", 0.8795, 0.5, 0.2327], ["O", "1b", 0.9064, 0.5, 0.9136], ["O", "1b", 0.9543, 0.5, 0.3909], ["O", "2c", 0.0052, 0.2358, 0.1905], ["O", "2c", 0.0449, 0.2482, 0.9321], ["O", "2c", 0.0764, 0.3005, 0.4713], ["O", "2c", 0.1362, 0.2302, 0.6385], ["O", "2c", 0.1323, 0.2901, 0.3563], ["O", "2c", 0.1736, 0.3037, 0.0246], ["O", "2c", 0.1787, 0.2662, 0.7576], ["O", "2c", 0.227, 0.2377, 0.1384], ["O", "2c", 0.2309, 0.1928, 0.8673], ["O", "2c", 0.2584, 0.2034, 0.5386], ["O", "2c", 0.2677, 0.2475, 0.2567], ["O", "2c", 0.3142, 0.2402, 0.4259], ["O", "2c", 0.3672, 0.2799, 0.9533], ["O", "2c", 0.4, 0.2686, 0.7079], ["O", "2c", 0.4093, 0.2312, 0.0738], ["O", "2c", 0.4501, 0.2265, 0.8325], ["O", "2c", 0.4525, 0.207, 0.3321], ["O", "2c", 0.4815, 0.2625, 0.5739], ["O", "2c", 0.5053, 0.2675, 0.212], ["O", "2c", 0.5439, 0.2768, 0.4605], ["O", "2c", 0.5887, 0.2873, 0.924], ["O", "2c", 0.6388, 0.2258, 0.7557], ["O", "2c", 0.6306, 0.2081, 0.0445], ["O", "2c", 0.6705, 0.198, 0.3698], ["O", "2c", 0.6738, 0.2266, 0.6369], ["O", "2c", 0.7301, 0.2706, 0.2618], ["O", "2c", 0.7329, 0.3024, 0.5296], ["O", "2c", 0.7685, 0.2863, 0.8529], ["O", "2c", 0.7654, 0.276, 0.1435], ["O", "2c", 0.81, 0.2216, 0.9748], ["O", "2c", 0.8607, 0.2202, 0.4399], ["O", "2c", 0.9001, 0.2308, 0.6841], ["O", "2c", 0.9219, 0.2134, 0.3207], ["O", "2c", 0.9459, 0.2767, 0.5629], ["O", "2c", 0.9516, 0.2861, 0.0669], ["O", "2c", 0.9857, 0.2853, 0.8161]], "relaxed_in": "BLYP", "starting_structure": "a guess, made by putting Sm into the structure of BaNd2Ti4O12 from the Crystallography Open Database"}, "values": {"electronic_permittivity": 5.59, "static_permittivity": null, "refractive_index": 2.364, "birefringence": 0.111, "lowest_optical_vibration_at_Γ_in_cm⁻¹": null, "highest_vibration_at_Γ_without_the_longitudinal_shift_in_cm⁻¹": null, "highest_vibration_at_Γ_with_the_longitudinal_shift_in_cm⁻¹": null}, "notes_on_the_results": {"notes": ["Our DFT code calculated the response to a field by perturbation theory in BLYP, for the relaxed crystal.", "Electronic permittivity ε∞, with the ions held: 5.89 along b, and from 5.36 to 5.51 in the plane of a and c, with a mean of 5.59. Well below the gap and above the vibrations, the mean gives a refractive index of 2.364, and the birefringence is 0.111.", "Born charges in e, as means over directions, with their range over an element's sites: Ba +2.71 to +2.96, Sm +3.82 to +4.23, Ti +5.42 to +6.58, O −3.27 to −2.44.", "The run for the vibrations at Γ was stopped at our time limit, so neither they nor the static permittivity are given."]}, "run_times": {"this_calculation": ["Our DFT code, BLYP DFPT Γ-point phonons, permittivity and Born charges with their ground state, unfinished (171 atoms, 8 k-points): 15 h on 32 vCPUs (Intel Xeon).", "Our DFT code, BLYP DFPT permittivity and Born charges with their ground state (171 atoms, 8 k-points, 8-point k-mesh for the field's response in a reduced basis): 47 min on 32 vCPUs (AMD EPYC).", "Together these used 505 vCPU-hours."]}}